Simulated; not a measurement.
{"formula": "KBiZnSe3", "space_group": "P2_1/m", "property": "orbital make-up of the electronic states", "method": {"name": "r²SCAN+rVV10, with Löwdin's projections of the states", "program": "our DFT code", "known_error": "In our tests on 61 crystals, our DFT code and VASP agreed within 0.05 eV on a centre and 1 point on a share nine times in ten, but another choice of orbitals often changes a share by 10 to 60% of itself, and typically moves a centre by 0.1 eV, or by 0.3 for an early metal's d and 0.7 for a metal's p."}, "notes": ["Our DFT code projects the states on free atoms' orbitals, made orthogonal by Löwdin's method, and our own script averages over energy, so counts and shares are approximate.", "A shell's centre is the mean energy of the middle 80% of its filled states, over all its element's atoms, and its marks are the means around their 10% and 90% points. Its count includes its share of the bonds, so a formally empty shell has one too.", "In our tests against measurement (in arXiv:1505.05245 and arXiv:2007.11150), r²SCAN put the d states of Zn and Cd 1.6 to 3.2 eV too high.", "Energies are from the valence-band top, and states are counted down to −17 eV. A shell may have gaps between its marks, so its centre is a mean and needn't be a level. Weight in a distant band can pull a mark far out, and the centre too.", "The shares of the highest filled and the lowest empty state are means over any states that are degenerate with them. Those within 0.3 eV can differ, since a flatter band nearby can outweigh that state.", "The rest of the states lies in shells that aren't named, such as most elements' outer s, or in no orbital, as between the atoms. Most metals' empty p shells aren't projected on, so their neighbours' counts and shares take in part of that weight.", "These states are calculated without spin–orbit coupling, which would split Bi 6p and Se 4p.", "The remaining notes are on the crystal's structure and ground state.", "Without spin–orbit coupling, the gap in r²SCAN+rVV10 of a compound of Pb, Bi or Po can be far wider than the real one, as it is in PbTe and Bi₂Te₃.", "With spin–orbit coupling a gap in r²SCAN+rVV10 is usually too narrow, so it needn't be nearer the real one than the gap without."], "structure": {"cell": {"a": 9.21, "b": 4.141, "c": 9.512, "beta": 104.41}, "sites": [["K", "2e", 0.1877, 0.25, 0.2329], ["Bi", "2e", 0.6635, 0.25, 0.1349], ["Zn", "2e", 0.0844, 0.25, 0.6057], ["Se", "2e", 0.1138, 0.25, 0.8674], ["Se", "2e", 0.5584, 0.25, 0.8365], ["Se", "2e", 0.8081, 0.25, 0.4801]], "relaxed_in": "r²SCAN+rVV10", "starting_structure": "a calculated one from the Alexandria database"}, "values": {"filled_shells": {"K 3p": {"electrons_per_atom": 6.0, "centre_eV": -13.39, "lower_mark_eV": -13.5, "upper_mark_eV": -13.1}, "Bi 6s": {"electrons_per_atom": 2.0, "centre_eV": -9.85, "lower_mark_eV": -13.2, "upper_mark_eV": -3.1}, "Bi 6p": {"electrons_per_atom": 2.3, "centre_eV": null, "lower_mark_eV": null, "upper_mark_eV": -1.8}, "Zn 3d": {"electrons_per_atom": 10.0, "centre_eV": -6.42, "lower_mark_eV": -6.6, "upper_mark_eV": -6.1}, "Se 4p": {"electrons_per_atom": 4.9, "centre_eV": -1.85, "lower_mark_eV": -4.4, "upper_mark_eV": -0.5}}, "shares_within_0.3_eV_of_the_valence_band_top_percent": {"Se 4p": 85, "Bi 6s": 10, "Bi 6p": 1, "Zn 3d": 1, "the rest": 3}, "shares_within_0.3_eV_of_the_conduction_band_bottom_percent": {"Bi 6p": 57, "Se 4p": 17, "Bi 6s": 1, "the rest": 25}, "shares_of_the_highest_filled_state_percent": {"Se 4p": 86, "Bi 6s": 10, "Zn 3d": 1, "Bi 6p": 1, "the rest": 3}, "shares_of_the_lowest_empty_state_percent": {"Bi 6p": 56, "Se 4p": 14, "the rest": 30}}, "ground_state": {"method": "r²SCAN+rVV10", "program": "our DFT code", "energy_above_hull_meV_per_atom": 39, "magnetic_order": "none"}, "notes_on_the_results": {"notes": ["Part of Bi 6p lies far down, among the s bands, which pull its lower mark down to −10.8 eV, and can pull its centre too, which comes out at −3.68 eV, so neither is given as a value.", "The highest energy at which K 3p holds most of the states is −13.13 eV, with no empty range between that and the next filled states."]}, "run_times": {"this_property": ["Our DFT code, r²SCAN+rVV10 single point with density of states (12 atoms, 54 k-points, 588-point k-mesh for the density of states): 30 s on 16 vCPUs (AMD EPYC)."]}}